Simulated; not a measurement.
{"formula": "CdZnTe2", "space_group": "Cm", "property": "point defect", "of": {"defect": "Zn vacancy", "site": ["Zn", "2a", 0.4938, 0, 0.4858]}, "method": {"name": "HSE06 supercell at one k-point, with the atoms held where r²SCAN+rVV10 left them after a search in PBEsol, and corrected for its size", "program": "VASP 6.6.1, with our DFT code for the band gap and the permittivities, and pydefect 0.10.1 for the correction", "known_error": "This sort of defect wasn't checked systematically, but donors' levels deeper than 0.1 eV were 0.3 eV from measured ones on average, and anion vacancies' 0.5 eV."}, "notes": ["Charges from +2 to −2 were calculated, in a supercell of 48 atoms whose images lie 11.8 Å apart. There, at one mean-value k-point, away from Γ, VASP relaxed 27 defect structures with PBEsol, and then, with r²SCAN+rVV10, the best at each charge that the defect held. A relaxation stops, often at its first step in the second functional, once it is predicted to gain under 4 meV more in the first or 8 meV in the second, and that gain is counted. One that runs out of steps may have up to 50 meV left. The size correction (after Kumagai and Oba) uses a static permittivity of 10.5 to 10.6 by axis. Of two sites it is on the one that is lowest at a charge of −2, by 0.02 eV in PBEsol. Its other charges were started only there, and on another site its levels may differ.", "The remaining notes are on the crystal's structure and ground state.", "The gap in r²SCAN+rVV10 is typically 20 to 30% too narrow, by our tests.", "With spin–orbit coupling a gap in r²SCAN+rVV10 is usually too narrow, so it needn't be nearer the real one than the gap without."], "caution": "Some of these results are doubtful; see the notes after them.", "structure": {"cell": {"a": 14.74, "b": 4.433, "c": 7.747, "beta": 99.74}, "sites": [["Cd", "2a", 0, 0, 0], ["Cd", "2a", 0.2449, 0, 0.7371], ["Zn", "2a", 0.4938, 0, 0.4858], ["Zn", "2a", 0.7488, 0, 0.2468], ["Te", "2a", 0.1938, 0, 0.0712], ["Te", "2a", 0.4383, 0, 0.7911], ["Te", "2a", 0.6753, 0, 0.5347], ["Te", "2a", 0.9306, 0, 0.3174]], "relaxed_in": "r²SCAN+rVV10", "starting_structure": "a calculated one from the Alexandria database"}, "values": {"host_band_gap_eV": 1.83, "stable_charges": [2, 0, -1, -2], "transition_levels": [{"charges": "+2/0", "above_valence_band_eV": 0.24, "below_conduction_band_eV": 1.59}, {"charges": "0/-1", "above_valence_band_eV": null, "below_conduction_band_eV": null}, {"charges": "-1/-2", "above_valence_band_eV": null, "below_conduction_band_eV": null}]}, "ground_state": {"method": "r²SCAN+rVV10", "program": "our DFT code", "energy_above_hull_meV_per_atom": 8, "magnetic_order": "none"}, "notes_on_the_results": {"notes": ["VASP then ran HSE06 on five of the defect's structures and on the perfect cell, with the atoms held. Those are the states that were stable in r²SCAN or might become so, and the hybrid hasn't tested any other charge. The valence-band top is the perfect cell's highest level, moved by r²SCAN's step from its k-point to the true top, and the gap of 1.8 eV is HSE06's by our DFT code. These values leave out spin–orbit coupling, which narrows the ground state's gap by 0.25 eV.", "A carrier is widely spread in the hybrid. In so small a cell its exchange with itself and the size correction then make its level too deep, so that isn't settled. In our tests such acceptors came out 0.15 to 0.35 eV deeper than measured.", "A hybrid can put a charge's structures and spins in another order than r²SCAN+rVV10 does, and tends to favour bonds between anions. So any other one that r²SCAN+rVV10 had relaxed was to be repeated too, if by r²SCAN+rVV10's differences of energy it would come within 0.2 eV of being stable in HSE06, or within 0.8 eV where it has more such bonds than r²SCAN+rVV10's choice. That added two runs, at a charge of +1 and 0, but none of them changes the stable states.", "As the Fermi level rises through the gap, the defect's charge goes from +2 to 0, then −1, then −2. (+2/0) lies 0.24 eV above the valence-band top and 1.59 eV below the conduction-band bottom. It takes more than one electron at once (negative U), and there the charge +1 lies 0.15 eV higher. (0/−1) isn't settled, and came out 0.33 eV above the valence-band top and 1.50 eV below the conduction-band bottom. (−1/−2) isn't settled, and came out 0.60 eV above the valence-band top and 1.24 eV below the conduction-band bottom.", "Counting from the valence-band top, the study from r²SCAN+rVV10's energies, in the same gap, has (+2/0) at 0.07 eV; (0/−1) at 0.21 eV; (−1/−2) at 0.47 eV.", "At a charge of −2, its 4 nearest Te (at first 2.63 to 2.66 Å away) move about 0.2 Å inwards. At a charge of −1, with one unpaired electron and 35% of the atoms' spin on two Te, its 4 nearest Te (at first 2.63 to 2.66 Å away) move by 0.1 to 0.3 Å inwards. At a charge of 0, one Te atom nearby moves 1.1 Å towards the site, and then has 2 Cd at 2.85 Å and 1 Te at 2.85 Å. At a charge of +2, one Te atom nearby moves 3.1 Å, into the empty site, and then has 3 Te at 2.82 to 2.96 Å.", "At a charge of −1 a carrier has a wide orbital, which in so small a cell gains up to 0.09 eV too much by exchange with itself, so it may be bound that much less.", "At a charge of 0 or above, the vacancy's holes can bond the anions around it in many ways. So further starting structures brought those anions together, or moved one towards the empty site. The most promising new structures, if any, were also relaxed in r²SCAN+rVV10, and count where it finds them clearly lower. A still lower one isn't ruled out. That near the valence-band top, and at so high a charge, (+2/0) may not lie in the gap at all, given the error of the correction for the cell's size.", "At a charge of +2 it has in effect become Te on Zn's site beside a vacancy of Te. No barrier to that change was calculated, so a plain vacancy may persist, with other levels. Only the nearest neighbours are listed, so longer bonds may be left out.", "Another form of this crystal is 4 meV per atom lower, so this one may be unstable to a distortion that this supercell can't hold."]}, "run_times": {"this_property": ["Our DFT code, r²SCAN single point, 2 runs (8 atoms): 8 s (36 k-points) and 20 s (160 k-points) on 4 vCPUs (AMD EPYC).", "Our DFT code, r²SCAN single point with band energies, 3 runs (8 atoms): from 9 s (36 k-points, bands at 11 k-points) to 29 s (36 k-points, bands at 100 k-points) on 4 vCPUs (AMD EPYC), summing to 56 s.", "Our DFT code, HSE06 single point (8 atoms, 72 k-points): 2.2 min on 16 vCPUs (AMD EPYC).", "Our DFT code, r²SCAN DFPT Γ-point phonons, permittivity and Born charges with their ground state (8 atoms, 96 k-points, 432-point k-mesh for the density and further k-points of its own for the field's response): 3.7 min on 16 vCPUs (AMD EPYC).", "pydefect, finite-size charge corrections, 28 runs: 2 to 3 s each on 4 vCPUs, summing to 64 s.", "Its runs, timed or not, include those on the perfect crystal, and the semilocal search for the defect's structures."]}}